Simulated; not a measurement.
{"formula": "TlMnNpSe3", "space_group": "P2_1/m", "property": "band gap", "method": {"name": "HSE06, without phonons or spin–orbit coupling", "program": "dft", "known_error": "We have no test on such magnets, and in our tests on four magnetic dioxides of actinides HSE06 missed the measured gap by 0.3 eV on average."}, "notes": ["Whether the gap is direct is judged in the zone of the magnetic cell, which is twice as large as the crystal's primitive cell and folds its bands.", "HSE06 with spin–orbit coupling isn't set up here for magnets.", "Spin–orbit coupling, which is left out, splits a partly filled f shell, and may change this gap markedly.", "The remaining notes are on the crystal's structure and ground state.", "A partly filled 5f shell has several states in r²SCAN, and a calculation can end in one that is up to 0.1 eV per atom above the lowest, with another gap and another ranking of the magnetic orders.", "The ground state's moments on neptunium are the spins alone, without the orbital moments that spin–orbit coupling brings. The real moments on neptunium, and their order, may be quite different, or they may vanish.", "r²SCAN puts the filled 5f levels of neptunium too high and the empty ones too low, so the real gap may be much wider than r²SCAN's.", "r²SCAN+rVV10 can choose the wrong magnetic order, or give one to a crystal that really has none."], "caution": "The crystal's structure or ground state is in some doubt; see the notes after the results.", "values": {"band_gap_eV": 1.51, "gap_type": "indirect", "least_direct_gap_eV": 1.77, "band_gap_with_spin_orbit_eV": null}, "structure": {"cell": {"a": 9.022, "b": 4.22, "c": 9.531, "beta": 104.17}, "sites": [["Tl", "2e", 0.1948, 0.25, 0.2197], ["Mn", "2e", 0.0778, 0.25, 0.6008], ["Np", "2e", 0.6689, 0.25, 0.1477], ["Se", "2e", 0.1101, 0.25, 0.868], ["Se", "2e", 0.5502, 0.25, 0.8358], ["Se", "2e", 0.7998, 0.25, 0.4715]], "relaxed_in": "r²SCAN+rVV10", "starting_structure": "a calculated one from the Alexandria database"}, "ground_state": {"method": "r²SCAN+rVV10", "program": "dft", "energy_above_hull_meV_per_atom": 33, "band_gap_eV": 0.82, "band_gap_with_spin_orbit_eV": 0.61, "magnetic_order": "antiferromagnetic"}, "notes_on_the_results": {"notes": ["The remaining notes are on the crystal's structure and ground state.", "The ground state's band edges weren't searched for again with spin–orbit coupling, so its gap with that may be too wide."]}, "run_times": {"this_property": ["HSE06 single point with band energies, with its SCF unconverged (24 atoms, 15 k-points, bands at 8 k-points, spin-polarised): 5.6 min on 32 vCPUs (Intel Xeon).", "HSE06 single point with band energies, 2 runs (24 atoms, 15 k-points, bands at 8 k-points, spin-polarised): 25 to 56 min each on 32 vCPUs (Intel Xeon).", "PBEsol+U single point, 2 runs (24 atoms, 6 k-points, spin-polarised): 86 s to 4.8 min each on 4 vCPUs (Intel Xeon).", "PBEsol+U search for the lowest filling of the orbitals (24 atoms, 6 k-points, spin-polarised, light settings): 3.9 min on 16 vCPUs (Intel Xeon).", "Together these used 48 vCPU-hours."]}}